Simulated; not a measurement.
{"formula": "InRuO4", "space_group": "P2_1/c", "property": "magnetic ground state among collinear orders", "method": {"name": "r²SCAN", "program": "dft", "known_error": "On insulators without a U in our tests, it told rightly whether a magnet has a net moment or is an antiferromagnet in 124 of 135, missed measured ordered moments by 0.4 μB on average, and gave an order to 9 of 22 that really have none. Its competing phases and elements may have used one too. Put on one zero, their energies agreed within 0.13 meV per atom in nine of ten, but about one magnetic run in fifty ended in another state."}, "notes": ["The moments are spins alone, and a site's is that within a sphere whose radius is about 0.4 of its atom's shortest bond. That holds only a third to three quarters of a 4d or 5d ion's spin.", "A label such as O1 counts that element's sites, in the structure's order."], "caution": "Some of these results are doubtful; see the notes after them.", "structure": {"cell": {"a": 5.678, "b": 4.74, "c": 5.579, "beta": 110.56}, "sites": [["In", "2a", 0, 0, 0], ["Ru", "2d", 0.5, 0, 0.5], ["O", "4e", 0.1721, 0.1656, 0.377], ["O", "4e", 0.3704, 0.7123, 0.679]], "relaxed_in": "r²SCAN", "starting_structure": "a calculated one from the Alexandria database"}, "values": {"magnetic_order": "antiferromagnetic", "kind_of_order_is_decided_in_this_method": true, "net_moment_μB_per_formula_unit": 0.0, "site_moments_μB": {"Ru": [1.43, -1.43], "O1": [0.16, -0.16], "O2": [0.05, -0.05]}, "list_of_orders": [{"order": "the ground state's order (spins opposed in all of the Ru–Ru pairs at 3.67 Å, none at 4.75 Å and all at 5.68 Å)", "energy_meV_per_magnetic_atom": -129}, {"order": "spins opposed in all of the Ru–Ru pairs at 3.67 Å, none at 4.75 Å and none at 5.68 Å", "energy_meV_per_magnetic_atom": -128}, {"order": "spins opposed in half of the Ru–Ru pairs at 3.67 Å, all at 4.75 Å and all at 5.68 Å", "energy_meV_per_magnetic_atom": -87}, {"order": "spins opposed in half of the Ru–Ru pairs at 3.67 Å, all at 4.75 Å and none at 5.68 Å", "energy_meV_per_magnetic_atom": -85}, {"order": "parallel spins", "energy_meV_per_magnetic_atom": 0}]}, "ground_state": {"method": "r²SCAN", "program": "dft", "energy_above_hull_meV_per_atom": 5}, "notes_on_the_results": {"notes": ["By their coarse meshes of k-points, the list's energies can be several meV off.", "Spins are opposed in all of the Ru–Ru pairs at 3.66 Å and in none at 4.74 Å. The spins form alternating (1 0 −2) layers, 2.8 Å apart.", "This is the lowest state found from 11 collinear starts. The list's distances and energies, per Ru, are from rougher runs with fewer k-points, on the structure relaxed from parallel spins. With the two compared states relaxed and with the full k-points, this state lies 129 meV per Ru below parallel spins. The list leaves out further states, from −85 up. In the list, the state at 0 is a metal.", "Without a U, the gap in r²SCAN of a compound with moments on an open d shell can be several times too narrow.", "The ground state leaves out spin–orbit coupling, which is strong on Ru, and can change or remove the moments, and with them the order and any gap."]}}